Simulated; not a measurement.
{"formula": "Gd2CF2", "space_group": "P-3m1", "property": "band gap", "method": {"name": "HSE06, without phonons or spin–orbit coupling", "program": "dft", "known_error": "In our tests on 150 semiconductors to which it gave 1 to 4 eV, HSE06 missed the measured gap by 0.3 eV on average, and was up to about 1 eV too narrow in ionic ones."}, "notes": ["Whether the gap is direct is judged in the zone of the magnetic cell, which is twice as large as the crystal's primitive cell and folds its bands.", "HSE06 with spin–orbit coupling isn't set up here for magnets.", "The remaining notes are on the crystal's structure and ground state.", "r²SCAN can choose the wrong magnetic order, or give one to a crystal that really has none."], "values": {"band_gap_eV": 1.85, "gap_type": "indirect, but nearly direct", "least_direct_gap_eV": 1.87, "band_gap_with_spin_orbit_eV": null}, "structure": {"cell": {"a": 3.723, "c": 6.435}, "sites": [["Gd", "2d", "1/3", "2/3", 0.2146], ["C", "1a", 0, 0, 0], ["F", "2d", "1/3", "2/3", 0.6128]], "relaxed_in": "r²SCAN", "starting_structure": "a calculated one from the Materials Project"}, "ground_state": {"method": "r²SCAN", "program": "dft", "energy_above_hull_meV_per_atom": 0, "band_gap_eV": 1.36, "magnetic_order": "antiferromagnetic"}, "run_times": {"this_property": ["HSE06 single point with band energies (10 atoms, 54 k-points, bands at 10 k-points, spin-polarised): 29 s on 16 vCPUs (AMD EPYC).", "PBEsol+U single point (10 atoms, 18 k-points, spin-polarised): 6 s on 4 vCPUs (AMD EPYC).", "HSE06 single point (10 atoms, 54 k-points, spin-polarised): 1.7 min on 16 vCPUs (AMD EPYC).", "Together these used 36 vCPU-minutes."]}}